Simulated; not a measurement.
{"formula": "KGdGe2O6", "space_group": "C2/c", "property": "Bader charges", "method": {"name": "r²SCAN, with Bader's analysis of the density", "program": "our DFT code", "known_error": "In our tests on over 100 crystals, our DFT code's and VASP's mean charges of an element differed by 0.01 e in the median, and by about 0.3 e at most, in perchlorates, where our DFT code's match a calculation with all the electrons."}, "notes": ["A Bader charge is not an oxidation state: in a salt it's usually smaller, and in an alloy it also counts how the atoms share the space.", "Our own script averages the atoms' charges, and gives any maximum of the density on a bond between two like atoms of a non-metal or metalloid to those atoms.", "The remaining notes are on the crystal's structure and ground state.", "The gap in r²SCAN is typically 20 to 30% too narrow, by our tests.", "r²SCAN can choose the wrong magnetic order, or give one to a crystal that really has none."], "values": {"mean_charges_e": {"K": 0.86, "Gd": 2.21, "Ge": 2.48, "O": -1.34}, "mean_basin_volumes_Å3": {"K": 18.3, "Gd": 14.7, "Ge": 8.0, "O": 16.4}}, "structure": {"cell": {"a": 10.643, "b": 10.02, "c": 5.675, "beta": 103.46}, "sites": [["K", "4e", 0, 0.1777, 0.25], ["Gd", "4e", 0, 0.6123, 0.25], ["Ge", "8f", 0.2171, 0.0855, 0.7794], ["O", "8f", 0.1148, 0.4271, 0.142], ["O", "8f", 0.1541, 0.0166, 0.0188], ["O", "8f", 0.1486, 0.2401, 0.7117]], "relaxed_in": "r²SCAN", "starting_structure": "a calculated one from the Open Quantum Materials Database"}, "ground_state": {"method": "r²SCAN", "program": "our DFT code", "energy_above_hull_meV_per_atom": 4, "magnetic_order": "antiferromagnetic"}, "run_times": {"this_property": ["Our DFT code, r²SCAN single point with Bader charges (20 atoms, 144 k-points, spin-polarised): 54 s on 16 vCPUs (AMD EPYC)."]}}